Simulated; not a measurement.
{"material": "amorphous SiO₂/largely crystalline HfO₂ with an oxide layer of 75% Ca and 25% In", "family": "dipole layers between amorphous silica and largely crystalline hafnia", "design": {"dopant": "In", "codopant": "Ca", "share": 75}, "added_cations_1e14_per_cm2": {"Ca": 5.44, "In": 1.81}, "method": "Learned potentials made this structure. NEP89 quenched the two films, and PET-MAD relaxed them, and then, with every mass set to 25 u, melted the middle of the stack at 5000 K, held it at 3200 K for 4.5 ps, cooled it to 1400 K in 9 ps and then to 100 K, and relaxed it. r²SCAN at 500 eV (PAW, Γ point, dipole correction) then relaxed it for up to 12 steps, towards 0.12 eV/Å. Atoms tagged 0 stayed where the potentials put them, and those tagged 2 moved as one body. The undoped stacks' and crystalline oxides' values were calculated beforehand in the DFT code, with the same PAW files. A threshold shift is the vacuum step of a blank, which is the same stack with a layer of HfO₂, less this stack's.", "check_against_measurements": "This method missed its check: for six elements, differences between mean shifts were 0.32 V off, where 0.25 was allowed and predicting no change gives 0.44. That supports a large change's direction, and not its size. The other quantities are unchecked. No measured shift was compared for Ca. No measured shift was compared for In.", "limits": "There is no silicon channel, gate metal or fixed charge, and the layer was put at the interface by hand. The potentials have no explicit long-range electrostatics. PET-MAD's energies favour large dipoles more than r²SCAN's do, so it probably exaggerates differences between layers. The slab's free faces can set its gap. The melt's height is fixed by an assumed volume for each oxide, which the added thickness mostly repeats.", "note": "This is one small glass. Its step scatters from glass to glass by 0.6 to 1.2 V, depending on the layer, so only the mean of many is a prediction. A state's shares are as the DFT code divides it among the atoms, and another division would give other shares.", "zero_of_the_shifts": "The blank only adds HfO₂ to HfO₂, which should shift nothing, yet its vacuum step lies 0.26 ± 0.05 V from that of the stack with no layer, for an unknown cause. So the zero of these shifts is unsure by about that much, and those from the blank were mostly more negative than the measured ones.", "threshold_shift_of_all_cells_V": {"mean": -0.703, "standard_error": 0.071, "cells": 127, "mean_from_the_stack_with_no_layer": -0.442}, "r2SCAN": {"vacuum_step_hafnia_less_silica_eV": -0.578, "slab_gap_eV": 3.349, "highest_filled_state_shares": {"O": 0.95, "Si": 0.0, "Hf": 0.04, "In": 0.0, "Ca": 0.0}, "lowest_empty_state_shares": {"O": 0.53, "Si": 0.02, "Hf": 0.1, "In": 0.28, "Ca": 0.07}, "threshold_shift_V": -0.993, "largest_force_left_eV_per_angstrom": 0.092, "dopants": {"Ca": {"effective_coordination_number": 4.94, "oxygen_bond_angstrom": 2.329, "share_of_its_oxygens_on_Si": 0.32, "share_of_its_oxygens_on_Hf": 0.68}, "In": {"effective_coordination_number": 3.85, "oxygen_bond_angstrom": 2.057, "share_of_its_oxygens_on_Si": 0.25, "share_of_its_oxygens_on_Hf": 0.62}}, "Si_O_Si_bridges": 45, "oxygens_on_one_Si": 6, "O_O_bonds": 0}, "structure_from_the_learned_potentials": {"cell_angstrom": [10.5, 10.5, 28.0], "elements": "O Si Si O O Si Si O O Si O O O O O O Si Si O O O O O Si O O O O O Si O O Si Si Si O O O O O Si O Si O O Si O Si O O O O O O Si Si Si O Si O Si O O O O O Si Si Si O O O O O O O Hf O O Hf Hf O Hf O Hf O O Hf O O O Hf O O Hf O Hf O O Hf O O O O Hf O O O Hf Hf O O O Hf O Hf O Hf O O O Hf O Hf O Hf O O O Hf O O Hf O O Hf O Hf O O O Hf O O In O In Ca O O O Ca O O Ca O Ca Ca Ca O O", "tags": "01110110100100100000110011110000010110001101001101000110001101001101100012212112121121211212222111121122221221122221211121122112121112212211212211111111111111111", "positions_angstrom": [[3.617, 1.126, 7.137], [0.095, 2.985, 10.992], [7.416, 0.584, 11.423], [7.852, 0.755, 9.886], [2.63, 7.328, 5.31], [6.842, 5.924, 11.551], [3.072, 1.866, 11.16], [6.095, 4.151, 5.547], [1.909, 2.478, 15.542], [1.507, 3.139, 5.933], [9.418, 0.23, 5.764], [1.864, 8.154, 9.754], [2.141, 4.634, 5.694], [0.182, 6.115, 5.756], [6.179, 3.006, 9.92], [10.441, 2.784, 5.6], [6.279, 2.517, 5.737], [1.749, 6.162, 6.086], [7.219, 9.412, 6.615], [8.988, 1.961, 7.687], [3.392, 0.427, 11.92], [8.518, 10.351, 12.328], [2.459, 2.173, 5.036], [8.832, 9.543, 6.716], [6.283, 4.502, 12.16], [4.294, 8.635, 10.699], [0.33, 9.298, 11.538], [2.018, 7.407, 12.415], [9.32, 8.074, 6.32], [2.61, 7.685, 8.406], [4.846, 8.746, 6.077], [6.202, 2.205, 7.336], [6.778, 5.261, 6.537], [9.92, 9.651, 12.861], [9.443, 6.507, 6.692], [10.205, 1.675, 10.019], [6.948, 1.984, 12.153], [1.699, 2.822, 7.528], [9.465, 6.393, 8.323], [7.808, 2.2, 5.285], [1.114, 7.918, 11.174], [5.756, 6.471, 10.53], [3.26, 8.761, 5.853], [10.38, 4.301, 9.966], [5.09, 1.649, 5.02], [9.194, 1.832, 6.062], [3.053, 1.53, 9.589], [4.588, 9.757, 11.839], [9.324, 9.931, 8.215], [8.242, 5.668, 10.736], [3.969, 6.852, 8.719], [2.619, 8.9, 7.331], [6.53, 4.688, 8.037], [5.067, 2.146, 14.692], [5.906, 3.061, 11.504], [3.077, 2.262, 8.164], [6.088, 8.315, 6.983], [6.265, 6.781, 6.493], [9.652, 5.762, 9.86], [1.678, 2.623, 11.453], [3.602, 1.123, 5.506], [4.309, 2.8, 11.685], [8.343, 5.433, 6.193], [1.749, 6.509, 7.694], [6.022, 10.29, 11.382], [10.474, 6.755, 10.884], [5.746, 3.326, 8.414], [9.169, 0.945, 8.957], [5.036, 7.608, 9.685], [5.972, 8.356, 8.616], [3.092, 10.142, 5.003], [4.138, 3.494, 8.264], [3.774, 4.458, 17.129], [0.2, 7.832, 20.973], [0.249, 9.584, 22.928], [9.099, 7.751, 17.154], [1.615, 9.582, 21.453], [1.317, 6.098, 19.381], [9.334, 9.647, 18.954], [6.864, 2.575, 21.472], [10.346, 7.836, 18.854], [5.452, 0.83, 20.983], [6.483, 7.561, 14.797], [6.357, 7.584, 17.046], [9.456, 4.326, 22.564], [1.263, 4.5, 17.393], [8.308, 9.579, 22.994], [10.388, 4.306, 18.814], [1.222, 7.739, 17.351], [7.975, 4.325, 21.185], [3.729, 7.745, 17.353], [6.864, 6.076, 21.471], [3.05, 9.58, 22.988], [8.31, 6.079, 22.993], [1.615, 2.581, 21.451], [9.003, 4.371, 17.263], [5.22, 7.821, 18.825], [2.423, 9.231, 15.374], [7.085, 9.46, 15.108], [6.867, 9.577, 21.467], [1.415, 9.541, 19.333], [6.485, 9.508, 19.315], [5.494, 2.575, 22.944], [5.448, 4.325, 20.985], [1.614, 6.082, 21.453], [2.73, 7.832, 21.169], [6.441, 4.309, 17.19], [7.978, 7.827, 21.18], [9.454, 7.828, 22.563], [5.211, 4.336, 18.859], [6.622, 6.094, 19.218], [5.45, 7.821, 20.985], [8.308, 2.575, 22.997], [9.456, 0.829, 22.562], [5.494, 6.074, 22.944], [2.577, 9.492, 17.545], [0.198, 4.33, 20.972], [5.118, 0.834, 18.83], [6.464, 1.001, 17.308], [4.699, 6.616, 14.658], [0.251, 2.581, 22.929], [2.54, 2.76, 17.397], [6.625, 2.68, 19.317], [4.197, 4.329, 22.566], [5.493, 9.578, 22.934], [2.572, 6.115, 17.82], [7.754, 6.141, 15.284], [2.732, 0.83, 21.167], [1.349, 2.522, 19.147], [4.197, 7.828, 22.566], [0.816, 0.222, 17.119], [4.056, 6.036, 19.197], [0.058, 0.692, 18.888], [2.728, 4.334, 21.17], [0.25, 6.079, 22.93], [7.764, 2.724, 17.514], [0.203, 0.835, 20.972], [4.198, 0.828, 22.564], [9.335, 2.339, 18.714], [4.057, 9.595, 18.981], [7.981, 0.828, 21.177], [7.9, 6.118, 17.464], [3.051, 2.58, 22.98], [3.051, 6.082, 22.985], [3.186, 7.891, 14.037], [9.693, 8.254, 13.673], [6.619, 0.951, 15.068], [0.087, 9.05, 15.645], [9.896, 3.299, 12.402], [9.309, 6.073, 19.061], [4.097, 2.627, 18.92], [7.667, 9.495, 17.443], [3.532, 0.833, 17.189], [0.129, 0.164, 13.892], [3.158, 0.862, 14.708], [8.329, 1.996, 15.683], [5.158, 4.344, 15.252], [9.234, 6.163, 13.292], [10.32, 2.278, 14.494], [4.672, 9.187, 13.342], [7.115, 6.9, 12.803]]}, "structure_after_r2SCAN": {"cell_angstrom": [10.5, 10.5, 28.0], "elements": "O Si Si O O Si Si O O Si O O O O O O Si Si O O O O O Si O O O O O Si O O Si Si Si O O O O O Si O Si O O Si O Si O O O O O O Si Si Si O Si O Si O O O O O Si Si Si O O O O O O O Hf O O Hf Hf O Hf O Hf O O Hf O O O Hf O O Hf O Hf O O Hf O O O O Hf O O O Hf Hf O O O Hf O Hf O Hf O O O Hf O Hf O Hf O O O Hf O O Hf O O Hf O Hf O O O Hf O O In O In Ca O O O Ca O O Ca O Ca Ca Ca O O", "tags": "01110110100100100000110011110000010110001101001101000110001101001101100012212112121121211212222111121122221221122221211121122112121112212211212211111111111111111", "positions_angstrom": [[3.617, 1.126, 7.137], [0.078, 2.955, 10.917], [7.28, 0.493, 11.224], [7.756, 0.761, 9.728], [2.63, 7.328, 5.31], [6.867, 5.759, 11.386], [3.011, 1.8, 11.123], [6.095, 4.151, 5.547], [2.01, 2.285, 15.076], [1.507, 3.139, 5.933], [9.418, 0.23, 5.764], [1.838, 8.142, 9.723], [2.141, 4.634, 5.694], [0.182, 6.115, 5.756], [6.166, 2.974, 9.907], [10.441, 2.784, 5.6], [6.279, 2.517, 5.737], [1.749, 6.162, 6.086], [7.219, 9.412, 6.615], [8.988, 1.961, 7.687], [3.242, 0.32, 11.82], [8.242, 10.037, 12.06], [2.459, 2.173, 5.036], [8.832, 9.543, 6.716], [6.266, 4.399, 12.122], [4.304, 8.46, 10.735], [0.129, 9.171, 11.303], [1.94, 7.374, 12.324], [9.32, 8.074, 6.32], [2.61, 7.685, 8.406], [4.846, 8.746, 6.077], [6.202, 2.205, 7.336], [6.778, 5.261, 6.537], [9.684, 9.436, 12.614], [9.443, 6.507, 6.692], [10.148, 1.601, 10.041], [6.982, 1.881, 12.069], [1.699, 2.822, 7.528], [9.465, 6.393, 8.323], [7.808, 2.2, 5.285], [1.027, 7.835, 11.089], [5.779, 6.291, 10.36], [3.26, 8.761, 5.853], [10.43, 4.19, 9.803], [5.09, 1.649, 5.02], [9.194, 1.832, 6.062], [3.006, 1.494, 9.554], [4.501, 9.725, 11.726], [9.324, 9.931, 8.215], [8.244, 5.412, 10.581], [3.969, 6.852, 8.719], [2.619, 8.9, 7.331], [6.53, 4.688, 8.037], [5.161, 1.995, 14.28], [5.88, 2.948, 11.488], [3.077, 2.262, 8.164], [6.088, 8.315, 6.983], [6.265, 6.781, 6.493], [9.667, 5.633, 9.776], [1.633, 2.571, 11.426], [3.602, 1.123, 5.506], [4.279, 2.691, 11.637], [8.343, 5.433, 6.193], [1.749, 6.509, 7.694], [5.779, 10.434, 11.085], [10.477, 6.584, 10.818], [5.746, 3.326, 8.414], [9.145, 0.926, 8.932], [5.071, 7.528, 9.662], [5.972, 8.356, 8.616], [3.092, 10.142, 5.003], [4.138, 3.494, 8.264], [3.791, 4.244, 16.652], [0.188, 7.577, 20.483], [0.237, 9.329, 22.438], [9.091, 7.504, 16.706], [1.603, 9.327, 20.963], [1.312, 5.844, 18.883], [9.354, 9.422, 18.445], [6.852, 2.32, 20.982], [10.347, 7.592, 18.378], [5.44, 0.575, 20.493], [6.578, 7.38, 14.464], [6.377, 7.362, 16.614], [9.443, 4.071, 22.074], [1.266, 4.262, 16.895], [8.296, 9.324, 22.503], [10.404, 4.069, 18.34], [1.223, 7.506, 16.872], [7.963, 4.07, 20.695], [3.731, 7.526, 16.84], [6.852, 5.821, 20.981], [3.038, 9.325, 22.498], [8.297, 5.824, 22.503], [1.602, 2.326, 20.96], [9.024, 4.132, 16.803], [5.212, 7.596, 18.354], [2.383, 9.107, 14.993], [7.172, 9.27, 14.726], [6.855, 9.322, 20.977], [1.4, 9.294, 18.851], [6.481, 9.26, 18.835], [5.482, 2.32, 22.454], [5.436, 4.07, 20.495], [1.602, 5.827, 20.963], [2.718, 7.577, 20.679], [6.455, 4.082, 16.743], [7.966, 7.572, 20.69], [9.442, 7.573, 22.073], [5.2, 4.11, 18.387], [6.607, 5.839, 18.759], [5.437, 7.566, 20.495], [8.296, 2.32, 22.507], [9.444, 0.574, 22.072], [5.482, 5.819, 22.454], [2.575, 9.285, 17.111], [0.186, 4.076, 20.482], [5.118, 0.606, 18.351], [6.473, 0.768, 16.843], [4.8, 6.443, 14.21], [0.239, 2.326, 22.439], [2.559, 2.544, 16.947], [6.6, 2.423, 18.84], [4.185, 4.074, 22.076], [5.481, 9.323, 22.444], [2.579, 5.882, 17.333], [7.749, 5.846, 14.901], [2.72, 0.575, 20.677], [1.349, 2.3, 18.68], [4.185, 7.573, 22.076], [0.867, 0.094, 16.668], [4.041, 5.814, 18.711], [0.05, 0.481, 18.42], [2.716, 4.079, 20.679], [0.238, 5.824, 22.44], [7.761, 2.5, 17.072], [0.191, 0.58, 20.481], [4.186, 0.573, 22.074], [9.332, 2.113, 18.263], [4.055, 9.351, 18.527], [7.969, 0.573, 20.687], [7.91, 5.862, 17.046], [3.039, 2.326, 22.49], [3.039, 5.827, 22.495], [3.275, 7.726, 13.837], [9.572, 8.017, 13.396], [6.68, 0.745, 14.614], [0.082, 8.858, 15.259], [9.877, 3.396, 12.292], [9.31, 5.826, 18.613], [4.086, 2.404, 18.45], [7.681, 9.281, 17.005], [3.58, 0.604, 16.752], [-0.162, -0.002, 13.614], [3.304, 0.659, 14.387], [8.35, 1.795, 15.271], [5.241, 4.182, 14.796], [9.285, 5.831, 13.096], [10.379, 2.104, 14.258], [4.682, 9.222, 13.236], [7.201, 6.819, 12.519]]}, "run_times": ["melt and quench of 2 cells with the learned potential PET-MAD, 64 runs (161 atoms): 2,178 to 7,550 s each on 4 vCPUs (AMD EPYC, Intel Xeon).", "r²SCAN relaxation, 127 runs (161 atoms): 115 to 838 s each on 16 vCPUs (AMD EPYC, Intel Xeon).", "HSE06 single point, 4 runs (161 atoms): 594 to 730 s each on 16 vCPUs (AMD EPYC)."]}